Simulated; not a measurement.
{"material": "Pm-3m CuAu₃(110) on C2/m Ta₂Te₃(20-1)", "family": "joints between two conductors", "design": {"substrate": "Ta2Te3", "film": "CuAu3", "fit": 1}, "method": "One abrupt interface between two stoichiometric slabs in vacuum, at 0 K, with the film strained to the substrate. Indices are on the axes of each space group's standard setting. Each crystal was relaxed beforehand in r²SCAN+rVV10 in VASP. The learned potential PET-MAD ranked its faces and endings, and with D3 chose the arrangement, and but for magnetic metals and some other magnets set the film's thinning and inner displacements and each slab's far face, which DFT holds as they are. r²SCAN+rVV10 in our DFT code (PAW, 480 eV, dipole correction) relaxed up to 6 Å on each side of the interface, and the same atoms of each slab alone, for up to three pairs of endings. The values are those of the pair with the highest work of separation less the cost of its two cuts, which is the potential's less what the bare slabs gain in DFT.", "check_against_measurements": {"summary": "The works were compared with published values for 30 pairs. The 6 pairs of solid elements, whose values rest on estimated surface energies, were 0.27 J/m² off (root mean square), but the 24 of a metal on a carbide, nitride or boride, mostly measured as liquid drops and then raised by 28% (the median by which the solid metals' calculated surface energies exceed their liquids' measured surface tensions), were 1.3 J/m² too high on average, and their differences hardly beat predicting none (1.15 against 1.26 J/m²). The work functions of 41 faces, nearly all of elements, were 0.31 eV off, and 0.11 eV too low on average. Works between other compounds, and the distance, are unchecked. About a fifth of the library was added after this comparison: most of its magnets, ordered alloys and semimetals, every crystal of over 24 atoms, and those with Pr, Nd or a noble gas.", "properties": {"work of separation": {"bar": "missed, with an error in a change of 1.18 J/m², against a bar of 0.45 and 1.44 for predicting no change", "least_change_taken_as_resolved": "1.45 J/m²"}, "contact potential": {"bar": "missed, with an error in a change of 0.41 eV, against a bar of 0.30 and 0.82 for predicting no change", "least_change_taken_as_resolved": "0.45 eV"}}}, "warnings": ["Nothing tests how far the two crystals would react in time, or whether this interface could be grown. Other faces, endings or oxygen contents can give very different values."], "substrate": {"formula": "Ta2Te3", "space_group": "C2/m", "lattice_lengths_A": [14.65, 3.519, 12.299], "face": "(20-1)", "cells_in_the_ending": 1, "outer_planes_before_relaxing": "Te, Te₂ at 0.8 Å, Ta at 1.9 Å, Ta at 2.3 Å", "on_the_relaxed_bare_face": "each element's outermost atom lies at a depth of 0.0 Å for Te and 2.0 Å for Ta", "bare_work_function_eV": 4.83}, "film": {"formula": "CuAu3", "space_group": "Pm-3m", "lattice_lengths_A": [3.999, 3.999, 3.999], "face": "(110)", "cells_in_the_ending": 1, "outer_planes_before_relaxing": "Au₂, CuAu at 1.4 Å, Au₂ at 2.8 Å", "on_the_relaxed_bare_face": "each element's outermost atom lies at a depth of 0.0 Å for Au and 1.2 Å for Cu", "note": "The lattice lengths are the unstrained crystal's, and the bare levels the strained film's.", "bare_work_function_eV": 4.9}, "fit": "6 cells of CuAu₃(110) on 4 of Ta₂Te₃(20-1), with [1-11] along [010], in 144.6 Å² and 200 atoms; the film is strained by +4.9% and +1.6% in the plane and −2.6% along its normal", "values": {"work_of_separation_J_per_m2": 0.99, "shortest_distance_across_A": 2.67, "contact_potential_eV": 0.08}, "standard_errors": {"work_of_separation_J_per_m2": 0.04, "contact_potential_eV": 0.11, "shortest_distance_across_A": 0.13}, "definitions": {"work_of_separation_J_per_m2": "The energy to part the interface into two relaxed slabs, with the film still strained.", "shortest_distance_across_A": "The shortest distance between an atom of the substrate and one of the film.", "contact_potential_eV": "The film's work function less the substrate's, on the bare faces that join.", "standard_errors": "Rough allowances for tied endings, a field in a slab, charge in r²SCAN's bands or a semimetal's gap on the k-mesh. They aren't statistical, and leave out the method's own error."}, "search": ["the learned potential PET-MAD, with D3's dispersion, relaxed 32 placings of 3 pairs of endings, and has a work of separation of 1.07 J/m² for this one", "Ta₂Te₃ ends, before relaxing and in one cell of its face, in Te, Te₂ at 0.8 Å, Ta at 1.9 Å, Ta at 2.3 Å", "CuAu₃ ends, before relaxing and in one cell of its face, in Au₂, CuAu at 1.4 Å, Au₂ at 2.8 Å"], "other_endings": ["in the same DFT with CuAu₃ ending in CuAu, Au₂ at 1.4 Å, CuAu at 2.8 Å, which ranks 0.07 J/m² behind: contact potential −0.15 eV and work of separation 0.91 J/m², with a bare work function of 4.67 eV for CuAu₃ and Cu–Te nearest across (its joined cell's furthest atom, of Cu, moved 0.55 Å)", "in the same DFT with CuAu₃ ending in Au, CuAu at 1.4 Å, Au₂ at 2.8 Å (the cut goes through a plane of Au₂, and leaves it partly filled, with Au), which ranks 0.17 J/m² behind: contact potential −0.05 eV and work of separation 0.97 J/m², with a bare work function of 4.77 eV for CuAu₃ and Cu–Te nearest across (its joined cell's furthest atom, of Au, moved 1.64 Å; less sure, for a rearranged joined cell and a rearranged bare slab)", "another pair of endings ties with the first, in this ranking or in the potential's alone, so its values could have come first"], "bonding": "shortest distance across 2.67 Å (Au–Te, the film's atom first); contacts within 1.17 times their covalent radii and 0.7 Å of both atoms' shortest: Au–Te 9.0 per nm² at 2.67–3.20 Å", "structure": {"cell_A": [[-7.038, 0.0, 0.0], [0.0, -20.54, 0.0], [0.0, 0.0, 40.32]], "symbols": "Te Te Te Ta Ta Ta Ta Te Te Te Te Te Te Ta Ta Ta Ta Te Te Te Te Te Te Ta Ta Ta Ta Te Te Te Te Te Te Ta Ta Ta Ta Te Te Te Te Te Te Ta Ta Ta Ta Te Te Te Te Te Te Ta Ta Ta Ta Te Te Te Te Te Te Ta Ta Ta Ta Te Te Te Te Te Te Ta Ta Ta Ta Te Te Te Cu Au Au Au Cu Au Au Au Cu Au Au Au Cu Au Au Au Cu Au Au Au Cu Au Au Au Cu Au Au Au Cu Au Au Au Cu Au Au Au Cu Au Au Au Cu Au Au Au Cu Au Au Au Cu Au Au Au Cu Au Au Au Cu Au Au Au Cu Au Au Au Cu Au Au Au Cu Au Au Au Cu Au Au Au Cu Au Au Au Cu Au Au Au Cu Au Au Au Cu Au Au Au Cu Au Au Au Cu Au Au Au Cu Au Au Au Cu Au Au Au Cu Au Au Au Cu Au Au Au Cu Au Au Au", "substrate_atoms": 80, "positions_from_the_learned_potential_A": [[-5.28, -3.47, 7.03], [-3.52, -0.18, 7.79], [-3.52, -7.05, 7.87], [-3.52, -4.42, 8.98], [-5.28, -1.87, 9.33], [-3.53, -9.2, 9.7], [-5.28, -6.64, 10.01], [-5.28, -4.03, 11.12], [-3.52, -0.62, 11.23], [-3.52, -7.57, 11.96], [-3.52, -3.09, 14.38], [-3.49, -10.08, 15.1], [-5.26, -6.63, 15.11], [-5.28, -3.99, 16.34], [-3.53, -1.48, 16.64], [-5.21, -8.76, 16.98], [-3.54, -6.19, 17.24], [-3.55, -3.6, 18.52], [-5.32, -0.13, 18.47], [-5.26, -7.12, 19.27], [-1.76, -3.47, 7.03], [-0.0, -0.18, 7.79], [-7.04, -7.05, 7.87], [-0.0, -4.42, 8.98], [-1.76, -1.87, 9.33], [-0.01, -9.2, 9.7], [-1.76, -6.64, 10.01], [-1.76, -4.03, 11.12], [-0.01, -0.62, 11.23], [-7.04, -7.57, 11.96], [-0.0, -3.09, 14.38], [-7.0, -10.02, 15.1], [-1.73, -6.63, 15.16], [-1.77, -3.99, 16.34], [-0.05, -1.48, 16.66], [-1.75, -8.79, 16.97], [-6.99, -6.16, 17.25], [-0.03, -3.6, 18.5], [-1.82, -0.19, 18.53], [-1.71, -7.08, 19.13], [-3.52, -13.74, 7.03], [-1.76, -10.45, 7.79], [-1.76, -17.32, 7.87], [-1.76, -14.69, 8.98], [-3.52, -12.14, 9.33], [-1.77, -19.47, 9.7], [-3.52, -16.91, 10.01], [-3.52, -14.3, 11.12], [-1.76, -10.89, 11.23], [-1.76, -17.84, 11.96], [-1.76, -13.36, 14.38], [-1.78, -20.33, 15.07], [-3.53, -16.89, 15.09], [-3.51, -14.27, 16.34], [-1.68, -11.76, 16.65], [-3.53, -19.06, 16.93], [-1.78, -16.45, 17.22], [-1.73, -13.88, 18.48], [-3.46, -10.51, 18.5], [-3.53, -17.42, 19.14], [-7.04, -13.74, 7.03], [-5.28, -10.45, 7.79], [-5.28, -17.32, 7.87], [-5.28, -14.69, 8.98], [-0.0, -12.14, 9.33], [-5.29, -19.47, 9.7], [-0.0, -16.91, 10.01], [-7.04, -14.3, 11.12], [-5.28, -10.89, 11.23], [-5.28, -17.84, 11.96], [-5.28, -13.36, 14.38], [-5.31, -20.33, 15.08], [-0.01, -16.9, 15.1], [-7.02, -14.26, 16.32], [-5.29, -11.75, 16.67], [-0.05, -19.02, 16.94], [-5.28, -16.47, 17.2], [-5.28, -13.91, 18.49], [-6.96, -10.4, 18.55], [-0.02, -17.31, 19.16], [-5.61, -17.45, 33.24], [-3.27, -19.16, 33.29], [-0.87, -18.33, 32.34], [-5.66, -19.99, 32.34], [-3.27, -19.16, 30.71], [-5.62, -17.45, 30.69], [-5.6, -20.03, 29.45], [-0.94, -18.3, 29.46], [-5.62, -17.45, 28.05], [-3.27, -19.16, 28.05], [-0.93, -18.3, 26.68], [-5.62, -20.02, 26.68], [-3.24, -19.2, 25.32], [-5.6, -17.45, 25.35], [-5.51, -20.0, 23.88], [-0.89, -18.34, 23.99], [-5.53, -17.45, 22.66], [-3.17, -19.05, 22.51], [-0.52, -18.71, 21.39], [-5.29, -20.3, 21.15], [-0.92, -0.33, 33.24], [-5.61, -2.04, 33.29], [-3.21, -1.21, 32.34], [-0.97, -2.88, 32.34], [-5.62, -2.05, 30.71], [-0.92, -0.33, 30.69], [-0.91, -2.91, 29.45], [-3.29, -1.18, 29.46], [-0.93, -0.33, 28.05], [-5.62, -2.04, 28.05], [-3.27, -1.19, 26.68], [-0.93, -2.9, 26.68], [-5.59, -2.03, 25.32], [-0.87, -0.35, 25.34], [-0.87, -2.91, 23.91], [-3.15, -1.16, 23.89], [-0.62, -0.48, 22.61], [-5.41, -2.13, 22.61], [-2.72, -1.04, 21.17], [-0.78, -3.0, 21.18], [-5.61, -7.18, 33.24], [-3.27, -8.89, 33.29], [-0.87, -8.06, 32.34], [-5.66, -9.72, 32.34], [-3.27, -8.89, 30.71], [-5.62, -7.18, 30.69], [-5.6, -9.76, 29.45], [-0.94, -8.03, 29.46], [-5.62, -7.18, 28.05], [-3.27, -8.89, 28.05], [-0.93, -8.03, 26.68], [-5.62, -9.75, 26.68], [-3.3, -8.9, 25.35], [-5.62, -7.19, 25.32], [-5.75, -9.74, 23.93], [-1.0, -8.03, 24.02], [-5.73, -7.19, 22.53], [-3.52, -8.8, 22.64], [-1.08, -8.33, 21.4], [-5.87, -9.83, 21.17], [-3.26, -3.76, 33.24], [-0.92, -5.47, 33.29], [-5.56, -4.63, 32.34], [-3.31, -6.3, 32.34], [-0.93, -5.47, 30.71], [-3.27, -3.76, 30.69], [-3.25, -6.33, 29.45], [-5.63, -4.61, 29.46], [-3.27, -3.76, 28.05], [-0.93, -5.47, 28.05], [-5.62, -4.61, 26.68], [-3.27, -6.32, 26.68], [-0.94, -5.45, 25.34], [-3.27, -3.73, 25.3], [-3.28, -6.28, 23.98], [-5.62, -4.65, 23.97], [-3.13, -3.65, 22.45], [-0.88, -5.52, 22.58], [-5.47, -4.57, 21.25], [-3.3, -6.18, 21.3], [-0.92, -10.6, 33.24], [-5.61, -12.31, 33.29], [-3.21, -11.48, 32.34], [-0.97, -13.15, 32.34], [-5.62, -12.32, 30.71], [-0.92, -10.6, 30.69], [-0.91, -13.18, 29.45], [-3.29, -11.45, 29.46], [-0.93, -10.6, 28.05], [-5.62, -12.31, 28.05], [-3.27, -11.46, 26.68], [-0.93, -13.17, 26.68], [-5.64, -12.34, 25.32], [-0.96, -10.62, 25.33], [-1.0, -13.21, 23.9], [-3.33, -11.41, 23.91], [-1.04, -10.75, 22.54], [-5.76, -12.25, 22.6], [-3.35, -11.26, 21.17], [-1.33, -13.27, 21.2], [-3.26, -14.03, 33.24], [-0.92, -15.74, 33.29], [-5.56, -14.9, 32.34], [-3.31, -16.57, 32.34], [-0.93, -15.74, 30.71], [-3.27, -14.03, 30.69], [-3.25, -16.6, 29.45], [-5.63, -14.88, 29.46], [-3.27, -14.03, 28.05], [-0.93, -15.74, 28.05], [-5.62, -14.88, 26.68], [-3.27, -16.59, 26.68], [-0.9, -15.72, 25.33], [-3.3, -14.02, 25.33], [-3.2, -16.62, 24.02], [-5.62, -14.92, 23.88], [-3.49, -13.75, 22.61], [-0.88, -15.85, 22.55], [-5.84, -14.61, 21.14], [-3.5, -16.05, 21.45]], "relaxed_positions_A": [[-5.28, -3.47, 7.03], [-3.52, -0.18, 7.79], [-3.52, -7.05, 7.87], [-3.52, -4.42, 8.98], [-5.28, -1.87, 9.33], [-3.53, -9.2, 9.7], [-5.28, -6.64, 10.01], [-5.28, -4.03, 11.12], [-3.52, -0.62, 11.23], [-3.52, -7.57, 11.96], [-3.52, -3.09, 14.38], [-3.5, -10.1, 15.1], [-5.26, -6.66, 15.12], [-5.29, -4.01, 16.34], [-3.53, -1.49, 16.65], [-5.24, -8.77, 16.97], [-3.54, -6.22, 17.24], [-3.54, -3.6, 18.47], [-5.32, -0.14, 18.48], [-5.28, -7.12, 19.25], [-1.76, -3.47, 7.03], [-0.0, -0.18, 7.79], [-7.04, -7.05, 7.87], [-0.0, -4.42, 8.98], [-1.76, -1.87, 9.33], [-0.01, -9.2, 9.7], [-1.76, -6.64, 10.01], [-1.76, -4.03, 11.12], [-0.01, -0.62, 11.23], [-7.04, -7.57, 11.96], [0.0, -3.09, 14.38], [-7.01, -10.07, 15.1], [-1.74, -6.66, 15.16], [-1.76, -4.01, 16.34], [-0.04, -1.49, 16.66], [-1.75, -8.8, 16.97], [-6.99, -6.18, 17.25], [-0.03, -3.6, 18.5], [-1.82, -0.19, 18.53], [-1.7, -7.11, 19.13], [-3.52, -13.74, 7.03], [-1.76, -10.45, 7.79], [-1.76, -17.32, 7.87], [-1.76, -14.69, 8.98], [-3.52, -12.14, 9.33], [-1.77, -19.47, 9.7], [-3.52, -16.91, 10.01], [-3.52, -14.3, 11.12], [-1.76, -10.89, 11.23], [-1.76, -17.84, 11.96], [-1.76, -13.36, 14.38], [-1.77, -20.35, 15.08], [-3.53, -16.92, 15.12], [-3.51, -14.29, 16.33], [-1.7, -11.77, 16.66], [-3.52, -19.05, 16.94], [-1.78, -16.49, 17.24], [-1.74, -13.89, 18.48], [-3.48, -10.51, 18.52], [-3.53, -17.41, 19.17], [-7.04, -13.74, 7.03], [-5.28, -10.45, 7.79], [-5.28, -17.32, 7.87], [-5.28, -14.69, 8.98], [-0.0, -12.14, 9.33], [-5.29, -19.47, 9.7], [-0.0, -16.91, 10.01], [-7.04, -14.3, 11.12], [-5.28, -10.89, 11.23], [-5.28, -17.84, 11.96], [-5.28, -13.36, 14.38], [-5.31, -20.35, 15.09], [-0.02, -16.92, 15.12], [-7.03, -14.29, 16.33], [-5.29, -11.76, 16.67], [-0.04, -19.02, 16.96], [-5.29, -16.49, 17.22], [-5.28, -13.9, 18.47], [-6.97, -10.42, 18.55], [-0.02, -17.34, 19.19], [-5.6, -17.45, 33.22], [-3.26, -19.16, 33.27], [-0.86, -18.33, 32.33], [-5.65, -20.0, 32.33], [-3.26, -19.16, 30.69], [-5.61, -17.45, 30.67], [-5.59, -20.03, 29.44], [-0.93, -18.3, 29.44], [-5.61, -17.45, 28.04], [-3.26, -19.16, 28.04], [-0.92, -18.31, 26.66], [-5.61, -20.02, 26.66], [-3.25, -19.19, 25.3], [-5.59, -17.45, 25.36], [-5.49, -19.98, 23.87], [-0.89, -18.34, 24.0], [-5.51, -17.44, 22.67], [-3.16, -19.01, 22.51], [-0.5, -18.78, 21.41], [-5.25, -20.34, 21.16], [-0.91, -0.33, 33.22], [-5.6, -2.05, 33.27], [-3.21, -1.21, 32.33], [-0.96, -2.88, 32.33], [-5.61, -2.05, 30.69], [-0.91, -0.34, 30.67], [-0.9, -2.91, 29.44], [-3.28, -1.18, 29.44], [-0.92, -0.33, 28.04], [-5.61, -2.05, 28.04], [-3.26, -1.19, 26.66], [-0.92, -2.9, 26.66], [-5.58, -2.01, 25.33], [-0.87, -0.34, 25.34], [-0.86, -2.9, 23.92], [-3.14, -1.15, 23.88], [-0.58, -0.54, 22.64], [-5.39, -2.16, 22.64], [-2.68, -1.04, 21.18], [-0.74, -3.0, 21.18], [-5.6, -7.18, 33.22], [-3.26, -8.89, 33.27], [-0.86, -8.06, 32.33], [-5.65, -9.73, 32.33], [-3.26, -8.89, 30.69], [-5.61, -7.18, 30.67], [-5.59, -9.76, 29.44], [-0.93, -8.03, 29.44], [-5.61, -7.18, 28.04], [-3.26, -8.89, 28.04], [-0.92, -8.04, 26.66], [-5.61, -9.75, 26.66], [-3.31, -8.91, 25.33], [-5.62, -7.19, 25.33], [-5.75, -9.71, 23.93], [-1.05, -8.06, 24.02], [-5.74, -7.19, 22.58], [-3.54, -8.75, 22.6], [-1.08, -8.36, 21.41], [-5.83, -9.78, 21.16], [-3.25, -3.76, 33.22], [-0.91, -5.47, 33.27], [-5.55, -4.64, 32.33], [-3.31, -6.3, 32.33], [-0.92, -5.47, 30.69], [-3.26, -3.76, 30.67], [-3.24, -6.33, 29.44], [-5.62, -4.61, 29.44], [-3.26, -3.76, 28.04], [-0.92, -5.47, 28.04], [-5.61, -4.61, 26.66], [-3.26, -6.32, 26.66], [-0.93, -5.45, 25.34], [-3.27, -3.71, 25.31], [-3.27, -6.24, 23.97], [-5.61, -4.66, 23.97], [-3.11, -3.62, 22.44], [-0.86, -5.52, 22.63], [-5.5, -4.64, 21.26], [-3.23, -6.09, 21.29], [-0.91, -10.6, 33.22], [-5.6, -12.32, 33.27], [-3.21, -11.48, 32.33], [-0.96, -13.15, 32.33], [-5.61, -12.32, 30.69], [-0.91, -10.61, 30.67], [-0.9, -13.18, 29.44], [-3.28, -11.45, 29.44], [-0.92, -10.6, 28.04], [-5.61, -12.32, 28.04], [-3.26, -11.46, 26.66], [-0.92, -13.17, 26.66], [-5.63, -12.33, 25.33], [-0.95, -10.63, 25.34], [-0.99, -13.21, 23.91], [-3.33, -11.38, 23.91], [-1.03, -10.77, 22.55], [-5.77, -12.21, 22.64], [-3.35, -11.26, 21.17], [-1.32, -13.24, 21.2], [-3.25, -14.03, 33.22], [-0.91, -15.74, 33.27], [-5.55, -14.91, 32.33], [-3.31, -16.57, 32.33], [-0.92, -15.74, 30.69], [-3.26, -14.03, 30.67], [-3.24, -16.6, 29.44], [-5.62, -14.88, 29.44], [-3.26, -14.03, 28.04], [-0.92, -15.74, 28.04], [-5.61, -14.88, 26.66], [-3.26, -16.6, 26.66], [-0.88, -15.71, 25.31], [-3.3, -14.0, 25.33], [-3.17, -16.59, 24.01], [-5.59, -14.92, 23.87], [-3.5, -13.68, 22.6], [-0.85, -15.86, 22.55], [-5.83, -14.55, 21.14], [-3.49, -15.98, 21.44]], "largest_force_eV_per_A": 0.052}, "run_times": ["structure search with the learned potential PET-MAD and D3 (200 atoms): 306 s on 16 vCPUs (AMD EPYC).", "r²SCAN+rVV10 relaxation of a slab in our DFT code, 7 runs (80 to 200 atoms): 176 to 2,436 s each on 16 vCPUs (AMD EPYC, Intel Xeon).", "r²SCAN+rVV10 single point of a slab in our DFT code, 3 runs (200 atoms): 364 to 598 s each on 60 vCPUs (AMD EPYC, Intel Xeon).", "r²SCAN+rVV10 single point of a slab in our DFT code, 4 runs (80 to 120 atoms): 147 to 704 s each on 16 vCPUs (Intel Xeon)."]}